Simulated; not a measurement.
{"formula": "GdYO2Te", "space_group": "I4mm", "property": "altermagnetism and spin splitting", "method": {"name": "r²SCAN", "program": "dft", "known_error": "Its classing of a given order agreed with a second analysis for all 137 antiferromagnets in our tests, so it is as sure as the calculated order and structure."}, "notes": ["In the calculated order, spins are opposed in all of the Gd–Gd pairs at 3.94 Å and in none at 5.58 Å. The real crystal's pattern can be another.", "The values leave out spin–orbit coupling.", "The remaining notes are on the crystal's structure and ground state.", "The gap in r²SCAN is typically 20 to 30% too narrow, by our tests.", "r²SCAN can choose the wrong magnetic order, or give one to a crystal that really has none."], "values": {"is_altermagnet": false, "largest_spin_moment_within_a_sphere_μB": 6.85}, "structure": {"cell": {"a": 3.943, "c": 12.542}, "sites": [["Gd", "2a", 0, 0, 0], ["Y", "2a", 0, 0, 0.3245], ["O", "4b", 0, 0.5, 0.4096], ["Te", "2a", 0, 0, 0.6618]], "relaxed_in": "r²SCAN", "starting_structure": "a calculated one from the Open Quantum Materials Database"}, "ground_state": {"method": "r²SCAN", "program": "dft", "energy_above_hull_meV_per_atom": 1, "magnetic_order": "antiferromagnetic"}, "notes_on_the_results": {"notes": ["It isn't an altermagnet, since a translation takes one spin's atoms to the other's, which makes the two spins' bands the same at every k-point. None of the orders that were searched is one."]}}